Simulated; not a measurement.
{"formula": "Zn2GeSiP4", "space_group": "I-4", "property": "point defect", "of": {"defect": "Fe on Zn's site", "site": ["Zn", "2c", 0, 0.5, 0.25]}, "method": {"name": "r²SCAN supercell at one k-point, searched from several starting structures in PBEsol, corrected for its size, and set against HSE06's band edges", "program": "VASP 6.6.1, with our DFT code for the band edges and the permittivity, and pydefect 0.10.1 for the correction", "known_error": "Twenty-nine levels of Ti to Cu, nearly all in tetrahedral semiconductors, were 0.2 eV from measured ones on average, but both in gaps of over 3.5 eV were 0.8 too high; formation energies were 0.5 eV off for Schottky and Frenkel pairs, nearly all in halides, and a like calculation of neutral oxygen vacancies was 0.8 eV off."}, "notes": ["Where Fe has a partly filled d or f shell, its levels are less sure, since r²SCAN misplaces such a shell.", "The remaining notes are on the crystal's structure and ground state.", "The gap in r²SCAN is typically 20 to 30% too narrow, by our tests."], "caution": "Some of these results are doubtful; see the notes after them.", "values": {"host_band_gap_eV": 1.89, "stable_charges": [1, 0, -1], "transition_levels": [{"charges": "+1/0", "above_valence_band_eV": 0.27, "below_conduction_band_eV": 1.62}, {"charges": "0/-1", "above_valence_band_eV": 1.19, "below_conduction_band_eV": 0.7}], "formation_energy_with_fermi_level_at_valence_band_top_eV": {"+2": 1.47, "+1": 0.9, "0": 1.16, "-1": 2.35, "-2": 4.74}, "formation_energy_with_fermi_level_in_mid_gap_eV": 1.16, "growth_for_these_energies": {"favours_the_defect": "most", "chemical_potentials_from_elements_at_0_K_eV": {"Fe": -0.5, "Zn": -0.36}, "in_equilibrium_with": ["elemental Ge", "solid ZnGeP₂ from the Materials Project", "solid FeP₂ from the Materials Project"]}, "unpaired_electrons": {"+1": 5, "0": 4, "-1": 3}, "capture_of_a_carrier": {"charge_before": -1, "captures": "hole", "zero_phonon_line_eV": 1.19, "relaxation_energy_eV": 0.15, "mean_phonon_energy_meV": 33, "huang_rhys_factor": 4.4, "classical_barrier_to_nonradiative_capture_eV": 1.87, "emission_peak_if_radiative_eV": 1.04, "emission_width_at_300_K_eV": 0.22}}, "structure": {"cell": {"a": 5.413, "c": 10.595}, "sites": [["Zn", "2a", 0, 0, 0], ["Zn", "2c", 0, 0.5, 0.25], ["Ge", "2b", 0, 0, 0.5], ["Si", "2d", 0, 0.5, 0.75], ["P", "8g", 0.2395, 0.2563, 0.6277]], "relaxed_in": "r²SCAN", "starting_structure": "a calculated one from the Open Quantum Materials Database"}, "ground_state": {"method": "r²SCAN", "program": "our DFT code", "energy_above_hull_meV_per_atom": 0, "magnetic_order": "none"}, "notes_on_the_results": {"notes": ["Charges from +2 to −4 were calculated, in a supercell of 48 atoms whose images lie 10.1 Å apart. There, at one mean-value k-point, away from Γ, VASP relaxed 32 defect structures with PBEsol, and then, with r²SCAN, the best at each charge that the defect held. A relaxation stops, often at its first step in the second functional, once it is predicted to gain under 4 meV more in the first or 8 meV in the second, and that gain is counted. One that runs out of steps may have up to 50 meV left. The size correction (after Kumagai and Oba) uses a static permittivity of 11.7 to 11.9 by axis. Of two sites it is on the one that is lowest at a charge of 0, by 0.09 eV in PBEsol. Its other charges were started only there, and on another site its levels may differ.", "Aligned by the mean electrostatic potential, HSE06's valence-band top lies 0.30 eV below r²SCAN's, and its conduction-band bottom 0.17 eV above r²SCAN's, whose gap is 1.41 eV with the supercell's settings. Unless it is said below, a deep level stays put while those edges move, so its depth changes by that edge's shift.", "At a charge of 0, with four unpaired electrons and 92% of the atoms' spin on one Fe, it has 4 P at 2.33 Å, where Zn had 4 P at 2.36 Å. At a charge of −1, with three unpaired electrons and 95% of the atoms' spin on one Fe, it has 4 P at 2.27 Å, where Zn had 4 P at 2.36 Å. At a charge of +1, with five unpaired electrons and 84% of the atoms' spin on one Fe, it has 4 P at 2.35 Å, where Zn had 4 P at 2.36 Å.", "At a charge of −1 the defect can capture a hole from the valence-band top, which frees 1.19 eV. The atoms then move, by 1.1 amu^½ Å in mass-weighted distance, and give 0.15 eV to phonons, so the emission peaks at 1.04 eV. Of that relaxation, 0.03 eV is the correction for the cell's size, mostly for the ions' polarisation beyond it. The motion and its forces are only those within the cell. By the forces that set off that motion, the phonons' mean energy is 33 meV, and so the Huang–Rhys factor is 4.4. That makes the band 0.16 eV wide at half its height in the cold, and 0.22 eV at 300 K. The two states' parabolas cross 1.9 eV up, which is the classical barrier to capture without light. Any error in HSE06's gap passes into these energies. Stiff modes rule the phonons' mean energy, so the Huang–Rhys factor is a lower bound. This isn't the light of a transition within Fe's own d or f shells, which wasn't calculated. In our tests in GaN, this method's emission peaks were 0.15 to 0.9 eV too low.", "With the Fermi level at the valence-band top, the formation energy is 7.66 eV at a charge of −3 and 10.58 eV at −4. By these runs those charges are never stable, and in a larger cell the defect may not keep them.", "At a charge of +2, where it isn't stable, the last carriers may be the band's own, which only so small a cell holds near the defect. The level (+1/0) lies inside r²SCAN's own valence band, and would leave the gap if it moved with that edge to HSE06's. An electron that might trap itself beside it wasn't sought. Only the nearest neighbours are listed, so longer bonds may be left out."]}, "run_times": {"this_property": ["Our DFT code, r²SCAN single point (8 atoms, 75 k-points): 7 s on 4 vCPUs (AMD EPYC).", "Our DFT code, HSE06 single point with band energies, 2 runs (8 atoms, 5×5×5 k-mesh): 62 s (bands at 1 k-point) and 91 s (bands at 3 k-points) on 16 vCPUs (AMD EPYC).", "Our DFT code, r²SCAN single point with band energies (8 atoms, 128 k-points, bands at 4 k-points): 10 s on 4 vCPUs (AMD EPYC).", "Our DFT code, r²SCAN DFPT Γ-point phonons, permittivity and Born charges with their ground state (8 atoms, 5×5×5 k-mesh, further k-points of its own for the field's response): 27 s on 16 vCPUs (AMD EPYC).", "pydefect, finite-size charge corrections, 37 runs: 2 to 4 s each on 4 vCPUs, summing to 84 s.", "Its runs, timed or not, include those on the perfect crystal, and any on an element, but not those behind its hull of competing phases."]}}